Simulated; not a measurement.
{"formula": "LaHf2Zn9", "space_group": "R-3m", "property": "magnetic ground state among collinear orders", "method": {"name": "r²SCAN", "program": "dft", "known_error": "On metals with no moment on V to Ni or in an f shell in our tests, it told rightly whether a magnet has a net moment or is an antiferromagnet in 4 of 7, gave moments to 7 of 18 that have no magnetic order, and made weak magnets' moments several times too large. Its competing phases and elements may have used any of our builds. Put on one zero, their energies agreed within 0.13 meV per atom in nine of ten, but about one magnetic run in fifty ended in another state."}, "notes": ["The moments are spins alone, and a site's is that within a sphere whose radius is about 0.4 of its atom's shortest bond.", "The values with spin–orbit coupling rest on a further run, with no atom moved and the spins started along c. All the others leave it out.", "r²SCAN can give a metal moments that are too large, or that the real one lacks, and can choose the wrong order."], "caution": "Some of these results are doubtful; see the notes after them.", "structure": {"cell": {"a": 5.265, "c": 25.238}, "sites": [["La", "3a", 0, 0, 0], ["Hf", "6c", 0, 0, 0.1455], ["Zn", "3b", 0, 0, 0.5], ["Zn", "6c", 0, 0, 0.3356], ["Zn", "18h", 0.1628, 0.8372, 0.2468]], "relaxed_in": "r²SCAN", "starting_structure": "a calculated one from the Alexandria database"}, "values": {"magnetic_order": "ferromagnetic", "kind_of_order_is_decided_in_this_method": true, "net_moment_μB_per_formula_unit": 1.86, "magnetisation_T": 0.11, "site_moments_μB": {"La": 0.06, "Hf": 0.44}, "spin_polarisation_at_fermi_level_percent": -17, "with_spin_orbit": {"sizes_of_spin_moments_μB": {"Hf": 0.45}, "net_spin_moment_μB_per_formula_unit": 1.92}, "without_it_on_the_same_k_points": {"sizes_of_spin_moments_μB": {"Hf": 0.46}, "net_spin_moment_μB_per_formula_unit": 1.96}, "list_of_orders": [{"order": "parallel spins", "energy_meV_per_magnetic_atom": 0}, {"order": "spins opposed in none of the Hf–Hf pairs at 3.22 Å and all at 7.37 Å", "energy_meV_per_magnetic_atom": 10.8}, {"order": "spins opposed in 1/6 of the Hf–Hf pairs at 3.22 Å and all at 7.37 Å", "energy_meV_per_magnetic_atom": 11.1}, {"order": "spins opposed in 1/3 of the Hf–Hf pairs at 3.22 Å and all at 7.37 Å (0.3 μB on Hf)", "energy_meV_per_magnetic_atom": 22}]}, "ground_state": {"method": "r²SCAN", "program": "dft", "energy_above_hull_meV_per_atom": 10}, "notes_on_the_results": {"notes": ["By their coarse meshes of k-points, the list's energies can be several meV off.", "The polarisation is averaged over about 0.1 eV, and is negative since it favours the minority spin.", "This is the lowest state found from ten collinear starts. The list's distances and energies, per Hf, are from rougher runs with fewer k-points, on the structure relaxed from parallel spins. With the full k-points, and relaxed only where that promised a gain, the best other state lies 10.8 meV per Hf higher. The list leaves out further states, from +27 up."]}}